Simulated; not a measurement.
{"formula": "Ca8GaAl2", "space_group": "C2/m", "property": "orbital make-up of the electronic states", "method": {"name": "r²SCAN, with Löwdin's projections of the states", "program": "our DFT code", "known_error": "In our tests on 61 crystals, our DFT code and VASP agreed within 0.05 eV on a centre and 1 point on a share nine times in ten, but another choice of orbitals often changes a share by 10 to 60% of itself, and typically moves a centre by 0.1 eV, or by 0.3 for an early metal's d and 0.7 for a metal's p."}, "notes": ["Our DFT code projects the states on free atoms' orbitals, made orthogonal by Löwdin's method, and our own script averages over energy, so counts and shares are approximate.", "A shell's centre is the mean energy of the middle 80% of its filled states, over all its element's atoms, and its marks are the means around their 10% and 90% points. Its count includes its share of the bonds, so a formally empty shell has one too.", "Energies are from the Fermi level, and states are counted down to −17 eV. A shell may have gaps between its marks, so its centre is a mean and needn't be a level. Weight in a distant band can pull a mark far out, and the centre too.", "Densities of states are of both spins, and are converged to about 5%, except beside narrow peaks and in dips. Those at the Fermi level are averaged over about 0.1 eV, so beside a steep edge they take in its tail.", "The rest of the states lies in shells that aren't named, such as most elements' outer s, or in no orbital, as between the atoms. Most metals' empty p shells aren't projected on, so their neighbours' counts and shares take in part of that weight.", "The empty d shell of Ca is projected on for the shares, and not for the counts.", "The d shell of Ca is wide enough to take in part of the neighbours' states, so its weight at the Fermi level can be too high."], "caution": "The crystal's structure or ground state is in some doubt; see the notes after the results.", "values": {"filled_shells": {"Ga 4s": {"electrons_per_atom": 1.6, "centre_eV": -5.87, "lower_mark_eV": -6.3, "upper_mark_eV": -3.5}, "Ga 4p": {"electrons_per_atom": 3.8, "centre_eV": -1.19, "lower_mark_eV": -2.4, "upper_mark_eV": -0.5}, "Al 3p": {"electrons_per_atom": 3.8, "centre_eV": -1.15, "lower_mark_eV": -2.4, "upper_mark_eV": -0.5}}, "states_at_the_fermi_level_per_eV_per_atom": 0.29, "mean_states_per_eV_per_atom_in_ranges_from_the_fermi_level": {"−1.5 to 0 eV": 0.71, "−0.3 to 0 eV": 0.23, "0 to 0.3 eV": 0.41, "0 to 1.5 eV": 0.87}, "shares_at_the_fermi_level_percent": {"Ca 3d": 63, "Al 3p": 9, "Ga 4p": 5, "the rest": 23}, "states_at_the_fermi_level_per_eV_per_atom_of_its_element": {"Ca 3d": 0.25, "Ga 4s": 0.006, "Ga 4p": 0.14, "Al 3p": 0.14}}, "structure": {"cell": {"a": 18.707, "b": 5.385, "c": 7.418, "beta": 110.46}, "sites": [["Ca", "4i", 0.0979, 0, 0.4384], ["Ca", "4i", 0.1625, 0, 0.9528], ["Ca", "4i", 0.297, 0, 0.7033], ["Ca", "4i", 0.4762, 0, 0.2128], ["Ga", "2a", 0, 0, 0], ["Al", "4i", 0.3217, 0, 0.3055]], "relaxed_in": "r²SCAN", "starting_structure": "a calculated one from the Alexandria database"}, "ground_state": {"method": "r²SCAN", "program": "our DFT code", "energy_above_hull_meV_per_atom": 4, "magnetic_order": "ferromagnetic", "kind_of_order_is_decided_in_this_method": false}, "notes_on_the_results": {"notes": ["Within 1.5 eV of the Fermi level the density of states, per eV and atom and averaged over about 0.1 eV, is highest (1.50) at −0.60 eV. It stays above half of that from −0.97 to −0.43 eV. Within 1.5 eV of the Fermi level it is lowest (0.21) at −0.25 eV.", "The remaining notes are on the crystal's structure and ground state.", "The magnetic order is undecided, since no order with opposed spins was tried. DFT often gives a metal weak moments that the real one lacks, so this one's may not be real."]}, "run_times": {"this_property": ["Our DFT code, r²SCAN single point with density of states, 4 runs (11 atoms, 245 k-points, 1,690-point k-mesh for the density of states, spin-polarised): 2.2 to 3.7 min each on 16 vCPUs (AMD EPYC), summing to 12 min.", "Of these, the runs added for the analysis of the shells (methods run: r²SCAN) used 94 vCPU-minutes.", "Of these, the runs added for the analysis of the Fermi level (methods run: r²SCAN) used 92 vCPU-minutes.", "A calculation may also rest on runs that weren't added for it."]}}